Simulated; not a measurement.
{"formula": "HoTi2Ga4", "space_group": "I4/mmm", "property": "surface energy and work function", "of": {"face": "(1 1 0)", "terminations": ["HoGa2, with Ga at 1.83 Å beneath it as cut", "Ga, with 2 Ti at 0.52 Å beneath it as cut"]}, "method": {"name": "r²SCAN on a slab", "program": "our DFT code", "known_error": "In our r²SCAN tests on four faces of Fe and Ni, work functions were 0.25 to 1.0 eV too low, and Fe's mean surface energy matched measurement; other magnets' are untested."}, "notes": ["Those differ slightly, which adds to the error of any difference between the runs, and can by itself fail a check.", "The slab was started in the crystal's magnetic order, and no other was tried at the face.", "The surface stress is rough: in our test on one face of a metal, it went from 0.8 to 1.9 N/m with the mesh and the thickness.", "The moments are sizes, for each element's outermost atoms, however deep those lie. Each is within a sphere whose radius is about 0.4 of its atom's shortest bond, so a change in that bond at the face changes the value by that alone.", "The cut breaks 15.4 Ho–Ti (3.61 Å), 15.4 Ti–Ga (2.78 Å), 11.5 Ho–Ga (2.87 to 3.32 Å) and 7.7 Ga–Ga (2.59 Å) bonds per nm², for the two new faces together.", "The slab's two sides differ, so its energy and stress are their means, and any pair of numbers is in the order of the terminations.", "The slab is bare and stoichiometric. A learned potential (PET-OMat) chose its cut and starting positions, from which r²SCAN relaxed it, with its middle held. A reconstruction may have been missed, and no other thickness was tried.", "The remaining notes are on the crystal's structure and ground state.", "Ho is calculated as trivalent, with its 4f electrons held in the core, so their moment and levels are left out. Its PAW file is pslibrary's, regenerated with an added f projector that was set by agreement with VASP.", "r²SCAN can give a metal moments that are too large, or that the real one lacks, and can choose the wrong order."], "structure": {"cell": {"a": 6.659, "c": 5.534}, "sites": [["Ho", "2a", 0, 0, 0], ["Ti", "4d", 0, 0.5, 0.25], ["Ga", "8h", 0.3053, 0.3053, 0]], "relaxed_in": "r²SCAN", "starting_structure": "a calculated one from the Materials Project", "slab": {"atoms": 42, "thickness_A": 14.1, "surface_cell": {"a": 5.53, "b": 9.42, "gamma": 90.0}}}, "values": {"mean_surface_energy_J_per_m2": 1.54, "work_function_eV": [3.96, 4.51], "mean_tensile_surface_stress_averaged_over_directions_N_per_m": 2.1, "outer_atoms_move_out_from_slab_middle_A": [{"Ho": -0.01, "Ga": 0.03}, {"Ga": 0.05}], "moment_within_spheres_of_topmost_atoms_μB": [{"Ti": 0.74}, {"Ti": 0.85}], "their_moment_within_spheres_in_the_crystal_μB": [{"Ti": 0.75}, {"Ti": 0.75}]}, "ground_state": {"method": "r²SCAN", "program": "our DFT code", "energy_above_hull_meV_per_atom": 13, "magnetic_order_without_4f_moments": "antiferromagnetic"}, "run_times": {"this_property": ["The learned potential PET-OMat, first guess at the structure, which DFT may not use (14 atoms): 11 s on 4 vCPUs (Intel Xeon).", "The learned potential PET-OMat, screening and relaxations of candidate slabs, 4 runs: from 50 s (at most 112 atoms, 1 face) to 2.2 min (at most 96 atoms, 11 faces) on 16 vCPUs, summing to 5.0 min.", "Our DFT code, r²SCAN relaxation in a fixed cell, 2 runs (42 atoms, spin-polarised, cell with vacuum): 99 s (30 k-points, 4 steps) and 2.5 min (28 k-points, 5 steps) on 16 vCPUs (AMD EPYC).", "Our DFT code, r²SCAN single point (42 atoms, 63 k-points, spin-polarised, cell with vacuum): 7.3 min on 16 vCPUs (AMD EPYC).", "Our DFT code, r²SCAN single point, 2 runs (14 atoms, spin-polarised): 59 s (840 k-points) and 96 s (1,008 k-points) on 16 vCPUs (AMD EPYC).", "Our DFT code, r²SCAN single point, 2 runs (42 atoms, spin-polarised, cell with vacuum): 9 s (60 k-points) and 12 s (63 k-points) on one H100 GPU.", "Our DFT code, r²SCAN relaxation in a fixed cell (42 atoms, 30 k-points, spin-polarised, cell with vacuum, 6 steps): 41 min on 16 vCPUs (AMD EPYC).", "Our DFT code, r²SCAN relaxation in a fixed cell (28 atoms, 42 k-points, spin-polarised, cell with vacuum, 5 steps): 1.9 min on 16 vCPUs (AMD EPYC).", "Our DFT code, r²SCAN single point, 2 runs (spin-polarised): 48 s (14 atoms, 900 k-points) and 2.5 min (28 atoms, 90 k-points, cell with vacuum) on 16 vCPUs (AMD EPYC).", "Together these used 17 vCPU-hours and 21 s of an H100.", "These runs were for 4 cuts of its faces together."]}}